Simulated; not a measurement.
{"formula": "Sr6YAl(BO3)6", "space_group": "R-3", "property": "point defect", "of": {"defect": "Co on Y's site"}, "method": {"name": "HSE06 supercell at one k-point, with the atoms held where r²SCAN left them after a search in PBEsol, and corrected for its size", "program": "VASP 6.6.1, with our DFT code for the band gap and the permittivities, and pydefect 0.10.1 for the correction", "known_error": "Twelve levels of V to Ni in five semiconductors, none an oxide or halide, lay 0.2 eV too near the valence band on average and up to 0.75."}, "notes": ["Charges from +4 to −2 were calculated, in a supercell of 128 atoms whose images lie 12.2 Å apart. There, at one mean-value k-point, away from Γ, VASP relaxed 35 defect structures with PBEsol, and then, with r²SCAN, the best at each charge that the defect held. A relaxation stops, often at its first step in the second functional, once it is predicted to gain under 4 meV more in the first or 8 meV in the second, and that gain is counted. One that runs out of steps may have up to 50 meV left. The size correction (after Kumagai and Oba) uses a static permittivity of 10.1 to 10.4 by axis.", "An electron that might trap itself beside it wasn't sought.", "The remaining notes are on the crystal's structure and ground state.", "The gap in r²SCAN is typically 20 to 30% too narrow, by our tests."], "caution": "Some of these results are doubtful; see the notes after them.", "values": {"stable_charges": null, "transition_levels": null}, "structure": {"cell": {"a": 12.164, "c": 9.089}, "sites": [["Sr", "18f", 0.042, 0.4725, 0.3045], ["Y", "3a", 0, 0, 0], ["Al", "3b", 0, 0, 0.5], ["B", "18f", 0.0573, 0.1901, 0.244], ["O", "18f", 0.0088, 0.2633, 0.195], ["O", "18f", 0.0312, 0.8701, 0.151], ["O", "18f", 0.0413, 0.1494, 0.3884]], "relaxed_in": "r²SCAN", "starting_structure": "a calculated one from the Materials Cloud three-dimensional crystals database, as copied in the data set Massive Atomic Diversity"}, "ground_state": {"method": "r²SCAN", "program": "our DFT code", "energy_above_hull_meV_per_atom": 0, "magnetic_order": "none"}, "notes_on_the_results": {"notes": ["VASP then ran HSE06 on eight of the defect's structures and on the perfect cell, with the atoms held. Those are the states that were stable in r²SCAN or might become so, with any other spin that lay lowest in PBEsol but that neither of the two could hold, and the hybrid hasn't tested any other charge. The valence-band top is the perfect cell's highest level, moved by r²SCAN's step from its k-point to the true top, and the gap of 6.8 eV is HSE06's by our DFT code.", "Its levels in HSE06 aren't settled, since not every run finished soundly.", "Counting from the valence-band top, the study from r²SCAN's energies, in the same gap, has (+3/+2) at 0.21 eV; (+2/+1) at 0.60 eV; (+1/0) at 1.37 eV; (0/−1) at 2.46 eV; (−1/−2) at 5.68 eV. Not all of that study's levels are settled.", "These further numbers aren't settled. By HSE06's own states, at +1, 0, −1 and −2, (+1/0) lies 0.51 eV above the valence-band top, (0/−1) lies 1.94 eV above the valence-band top and (−1/−2) lies 0.94 eV below the conduction-band bottom."]}, "run_times": {"this_property": ["Our DFT code, r²SCAN single point (32 atoms, 3×3×3 k-mesh): 13 s on 4 vCPUs (AMD EPYC).", "Our DFT code, HSE06 single point with band energies (32 atoms, 3×3×3 k-mesh, bands at 1 k-point): 1.7 min on 16 vCPUs (Intel Xeon).", "Our DFT code, r²SCAN single point with band energies (32 atoms, 4×4×4 k-mesh, bands at 4 k-points): 12 s on 16 vCPUs (Intel Xeon).", "Our DFT code, r²SCAN DFPT Γ-point phonons, permittivity and Born charges with their ground state (32 atoms, 3×3×3 k-mesh, further k-points of its own for the field's response): 59 s on 16 vCPUs (AMD EPYC).", "pydefect, finite-size charge corrections, 44 runs: 2 to 4 s each on 4 vCPUs, summing to 1.7 min.", "Its runs, timed or not, include those on the perfect crystal, and the semilocal search for the defect's structures."]}}